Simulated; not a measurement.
{"formula": "Mn3Fe3Si2", "space_group": "R3m", "property": "relaxed structure and formation energy", "method": {"name": "r²SCAN", "program": "dft", "known_error": "On magnetic metals in our tests, it missed measured formation enthalpies by 0.08 eV per atom and volumes by 2% on average. Its competing phases and elements may have used one too. Put on one zero, their energies agreed within 0.13 meV per atom in nine of ten, but about one magnetic run in fifty ended in another state."}, "notes": ["A learned potential took the relaxation's first steps, and DFT finished it. No distortion of lower symmetry was looked for, except any that an order of spins or orbitals brings, so the crystal may be unstable against one.", "The hull is built from a list of measured and predicted phases of these elements, in the same method. Most of those were relaxed by a learned potential and then loosely by DFT, which in a few left the potential's cell as it was.", "In our tests the cohesive energies of 22 transition metals missed by 0.4 eV per atom on average, and a compound carries its elements' errors in proportion.", "The states at the Fermi level are averaged over about 0.1 eV.", "A label such as Mn1 counts that element's sites, in the structure's order.", "The formation energy is relative to antiferromagnetic δ-Mn (lower in r²SCAN than its usual form), ferromagnetic bcc Fe and diamond Si.", "Our list of phases has no other structure of this formula, so none was compared.", "The relaxed crystal is itself among the listed phases, one from the Materials Project.", "r²SCAN puts the magnetic metals Cr, Fe and Co too low in energy beside many of their compounds, so one that has been made can seem unstable, most of all where that element is among its competing phases. In our tests, the formation energies of CoSb, Co₂P, Zr₂Co, HfCo₂, FeGe, FeSi and Cr₃Si lay about 0.1 to 0.2 eV per atom above measured ones, but those of Pt's alloys with Cr or Fe (CrPt₃, FePt, FePt₃ and Fe₃Pt) lay about as far below.", "r²SCAN can give a metal moments that are too large, or that the real one lacks, and can choose the wrong order.", "r²SCAN's large moments on Mn made several metals' volumes over 5% too large in our tests."], "caution": "Some of these results are doubtful; see the notes after them.", "structure": {"cell": {"a": 4.06, "c": 20.027}, "sites": [["Mn", "3a", 0, 0, 0], ["Mn", "3a", 0, 0, 0.2507], ["Mn", "3a", 0, 0, 0.5034], ["Fe", "3a", 0, 0, 0.1233], ["Fe", "3a", 0, 0, 0.6299], ["Fe", "3a", 0, 0, 0.7539], ["Si", "3a", 0, 0, 0.3774], ["Si", "3a", 0, 0, 0.8768]], "relaxed_in": "r²SCAN", "before_relaxation": {"source": "a calculated one from the Materials Project", "space_group": "R3m", "cell": {"a": 3.972, "c": 19.466}, "sites": [["Mn", "3a", 0, 0, 0], ["Mn", "3a", 0, 0, 0.25], ["Mn", "3a", 0, 0, 0.4999], ["Fe", "3a", 0, 0, 0.1248], ["Fe", "3a", 0, 0, 0.6249], ["Fe", "3a", 0, 0, 0.7497], ["Si", "3a", 0, 0, 0.3751], ["Si", "3a", 0, 0, 0.8747]]}}, "values": {"formation_energy_eV_per_atom": -0.197, "energy_above_hull_meV_per_atom": 73, "cohesive_energy_eV_per_atom": 4.32, "band_gap_eV": 0.0, "states_at_fermi_level_per_eV_per_atom": 0.5, "unenhanced_sommerfeld_coefficient_mJ_per_K2_per_mol_of_atoms": 1.17, "density_g_per_cm3": 6.77, "volume_Å3_per_atom": 11.91, "magnetic_order": "antiferromagnetic", "kind_of_order_is_decided_in_this_method": false, "net_moment_μB_per_formula_unit": 0.0, "dimensions_of_bonding": 3, "is_polar": true, "nearest_neighbours_Å": {"Fe–Fe": 2.45, "Fe–Si": 2.46, "Mn–Fe": 2.46, "Mn–Si": 2.47}, "neighbours": {"Mn1 and Mn3": "7 Fe (4 at 2.46 to 2.53 and 3 at 2.87 to 2.92 Å), 4 Si at 2.47 to 2.52 Å and 3 Mn at 2.85 to 2.87 Å", "Mn2": "4 Si (3 at 2.48 and 1 at 2.54 Å), 4 Fe (3 at 2.52 and 1 at 2.55 Å) and 6 Mn (3 at 2.85 and 3 at 2.87 Å)", "Fe1": "3 Fe at 2.45 Å, 5 Mn (1 at 2.47, 3 at 2.52 and 1 at 2.55 Å) and 6 Si (3 at 2.83 and 3 at 2.92 Å)", "Fe2": "7 Mn (3 at 2.46, 3 at 2.52 and 1 at 2.53 Å), 1 Fe at 2.48 Å and 6 Si (3 at 2.85 and 3 at 2.91 Å)", "Fe3": "4 Fe (3 at 2.45 and 1 at 2.48 Å), 4 Si (1 at 2.46 and 3 at 2.50 Å) and 6 Mn (3 at 2.87 and 3 at 2.92 Å)", "Si1": "9 Fe (3 at 2.50, 3 at 2.83 and 3 at 2.85 Å) and 5 Mn (3 at 2.50, 1 at 2.52 and 1 at 2.54 Å)", "Si2": "7 Fe (1 at 2.46, 3 at 2.91 and 3 at 2.92 Å) and 7 Mn (1 at 2.47 and 6 at 2.48 Å)"}, "lowest_mixture_of_other_formulas": [{"formula": "MnFeSi", "space_group": "Pnma", "share_of_atoms": 0.463, "formation_energy_eV_per_atom": -0.352, "structure_is_by_analogy": true}, {"formula": "Mn3Si", "space_group": "I4/mmm", "share_of_atoms": 0.294, "formation_energy_eV_per_atom": -0.283, "structure_is_from": "our own calculations"}, {"formula": "Fe10Si", "space_group": "C2/m", "share_of_atoms": 0.243, "formation_energy_eV_per_atom": -0.097, "structure_is_by_analogy": true}], "energy_above_that_mixture_meV_per_atom": 73}, "notes_on_the_results": {"notes": ["The magnetic order is undecided, since the lowest states are too close to rank with confidence."]}, "run_times": {"relaxation_and_ground_state": ["The learned potential PET-OMat, first guess at the structure, which DFT may not use (8 atoms): 7 s on 4 vCPUs (Intel Xeon).", "r²SCAN single point, 27 runs (spin-polarised): from 6 s (8 atoms, 108 k-points) to 64 s (16 atoms, 256 k-points, light settings) on 4 vCPUs, summing to 9.8 min.", "r²SCAN single point, 22 runs (16 atoms, spin-polarised, light settings): from 6 s (256 k-points) to 29 s (250 k-points) on 16 vCPUs, summing to 4.5 min.", "r²SCAN single point (16 atoms, 256 k-points, spin-polarised, light settings): 3 s on one H100 GPU.", "r²SCAN relaxation, 4 runs (spin-polarised): from 34 s (16 atoms, 256 k-points, 5 steps) to 2.7 min (16 atoms, 224 k-points, 7 steps) on 4 vCPUs, summing to 6.8 min.", "r²SCAN single point (8 atoms, 500 k-points, spin-polarised, light settings): 2.6 min on 4 vCPUs (Intel Xeon).", "r²SCAN single point with band energies (16 atoms, 432 k-points, bands at 111 k-points, spin-polarised): 62 s on 4 vCPUs (AMD EPYC 9R45).", "Together these used 2.6 vCPU-hours and 3 s of an H100."]}}